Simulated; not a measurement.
{"material": "amorphous TiO₂", "defect": "Si in place of Ti", "method": "These results are calculated by density functional theory, in the hybrid HSE06 unless a key names another functional. The film is modelled by 6 periodic cells, with no surface, which were chosen from 8 for a low energy and a wide gap. First the learned potential PET-MAD-S 1.6 quenched them from the melt at about 50 K/ps, with springs to keep hot anions from pairing. r²SCAN then aged each by keeping whichever of over 100 local disturbances lowered it, and r²SCAN+rVV10 relaxed it to zero stress. Plain r²SCAN then relaxed its atoms once more. Each site is a random Ti atom of a cell. The film only relaxes about the defect, and isn't melted or annealed with it, so an impurity that was there during growth may be bonded otherwise. Our plane-wave PAW DFT code relaxed each charge at fixed volume and spin, first in r²SCAN (500 eV) from distorted starts and from the neighbouring charges' structures, and then in HSE06 (450 eV) from the best of those, at Γ. Spin–orbit coupling and zero-point motion are left out. Charged cells have Kumagai and Oba's correction, and vertical levels that of Gake et al., both in our own code, with the film's dielectric constants from perturbation theory in r²SCAN, at Γ in one to three of its cells.", "known_error": "In our tests, mostly on vacancies, H and main-group guests in oxides and nitrides, a site's thermodynamic level in HSE06 moved by 0.05 eV in VASP at the same structures (root mean square), by 0.2 in a cell four times as large, and by 0.2 with 60% more starts, which moved a mean of six sites by 0.1. Most hardly moved, and a few by 1 eV or more. Those starts moved HSE06's vertical levels by 0.4 eV, and formation energies in both HSE06 and r²SCAN by 0.2, apart from two sites in Si₃N₄. Where we compared them, HSE06's gaps of such cells lay from about 1.5 eV under measured ones (SiO₂ and AlN) to about 1 over (Nb₂O₅), so whether a level near an edge is in a real film's gap isn't settled.", "check_against_measurements": "In HSE06, eleven vertical levels in amorphous oxides were 0.9 eV from measured absorption, photoemission and detrapping energies (root mean square), which misses our bar of 0.6, though an absorption also has the attraction that these leave out. The error in a change was 1.2 eV, against 2.1 for predicting none. HSE06's thermodynamic levels in two silicate glasses failed against redox potentials in melts: under 80% of pairs were in order, and changes were worse than predicting none. A melt compensates each charge and these cells don't, and the errors follow the defect's charge, by about 1 eV for each unit.", "definitions": "A level is the Fermi level at which two relaxed charges are equal in energy, whatever barrier lies between them. A vertical level keeps the atoms of its first charge, and has no attraction between electron and hole. Each method's edges are its own highest filled and lowest empty levels of the same cell with nothing added. They can be tail states, and they and the film's own traps can lie on the miscoordinated atoms that a fast quench leaves. U is the level at which a charge gains an electron less that at which it loses one. It is given only at sites where every carrier is on or beside the defect, and the spin on the Si changes in both steps with no bond between anions made or broken, so its mean needn't be the difference of the mean levels. A carrier counts as spread if under about half of it lies in a sphere of 15 atoms' volume. So small a cell can't hold a shallow, hydrogen-like state. A state with no unpaired electron is spin-restricted. Each method has its own state of each charge, which is the lowest that it found, except that one with a spread carrier has to be 0.7 eV lower to count, and one with a carrier trapped elsewhere 0.5 eV. Charges that weren't tried can be lower, as the film itself can trap further carriers. A bond is any contact within 0.45 Å of the covalent radii's sum that no third atom bridges at over 80°. Formation energies have the Fermi level at the method's own valence edge, and exchange atoms with Si and ω-Ti. They leave out what the glass itself gained, where undoing the defect shows a gain. If the Si held all the change, its formal valence would be the charge plus 4. An atom's spin or share is that in its Voronoi cell.", "charges_tried": ["+1", "0", "−1", "−2"], "site": "4 of 6", "place_angstrom": [8.95, 6.79, 8.0], "bonds_of_the_Ti_that_was_there_in_r2scan": "O at 1.85, O at 1.88, O at 1.90, O at 1.98, O at 2.00, O at 2.24 Å", "the_host_cells_atoms_by_number_of_bonds_in_r2scan": {"O": {"2": 16, "3": 46, "4": 10}, "Ti": {"4": 2, "5": 7, "6": 22, "7": 5}}, "structure_before_relaxing_made_from_the_r2scan_host": {"lattice_angstrom": [[10.589, 0.21, 0.247], [0.209, 10.843, 0.093], [0.248, 0.098, 10.787]], "positions_angstrom": {"O1": [4.36, 4.48, 0.69], "O2": [4.4, 3.55, 3.91], "O3": [6.6, 5.68, 9.8], "O4": [8.26, 1.69, 6.59], "O5": [0.23, 1.23, 9.55], "O6": [7.53, 3.65, 0.26], "O7": [5.27, 7.75, 9.95], "O8": [6.3, 8.4, 4.4], "O9": [2.71, 1.0, 9.96], "O10": [9.65, 1.86, 1.42], "O11": [5.15, 6.38, 3.42], "O12": [9.17, 4.1, 5.79], "O13": [9.73, 1.47, 4.36], "O14": [2.16, 7.64, 7.29], "O15": [6.7, 1.44, 4.33], "O16": [5.92, 8.26, 1.43], "O17": [1.65, 4.91, 0.65], "O18": [1.21, 3.0, 5.16], "O19": [9.97, 8.36, 7.82], "O20": [5.02, 11.01, 8.32], "O21": [1.53, 2.36, 2.55], "O22": [9.52, 4.67, 0.93], "O23": [6.15, 6.33, 6.13], "O24": [5.36, 10.74, 5.59], "O25": [3.48, 8.51, 4.7], "O26": [8.58, 3.46, 3.26], "O27": [1.55, 10.95, 1.4], "O28": [8.72, 2.81, 9.04], "O29": [8.7, 8.13, 2.75], "O30": [2.65, 4.91, 3.05], "O31": [4.94, 8.17, 7.07], "O32": [1.84, 6.01, 9.26], "O33": [10.25, 10.26, 3.14], "O34": [4.23, 5.68, 8.46], "O35": [10.91, 2.48, 7.53], "O36": [5.1, 2.55, 6.89], "O37": [10.17, 9.68, 0.49], "O38": [9.34, 7.13, 9.93], "O39": [0.26, 6.91, 0.8], "O40": [6.67, 3.71, 5.25], "O41": [6.74, 1.2, 0.63], "O42": [2.88, 9.31, 10.65], "O43": [2.73, 1.71, 7.47], "O44": [11.11, 8.79, 5.41], "O45": [5.82, 2.89, 9.52], "O46": [7.45, 5.16, 7.65], "O47": [3.3, 1.69, 4.91], "O48": [8.9, 10.67, 8.82], "O49": [8.42, 9.99, 5.31], "O50": [7.3, 6.3, 1.31], "O51": [4.2, 1.84, 1.37], "O52": [4.95, 10.31, 0.23], "O53": [2.67, 10.22, 6.71], "O54": [0.58, 3.67, 9.79], "O55": [10.02, 5.3, 8.28], "O56": [1.89, 4.13, 7.5], "O57": [6.98, 10.3, 2.7], "O58": [10.8, 6.26, 3.55], "O59": [3.26, 3.32, 9.47], "O60": [7.68, 5.84, 3.73], "O61": [0.97, 5.72, 5.89], "O62": [1.43, 8.18, 2.59], "O63": [10.82, 11.07, 6.74], "O64": [1.62, 10.93, 4.31], "O65": [6.15, 3.85, 2.23], "O66": [8.93, 6.74, 6.02], "O67": [0.88, 9.55, 8.85], "O68": [3.35, 6.85, 1.35], "O69": [7.35, 7.69, 8.48], "O70": [3.64, 5.91, 5.79], "O71": [7.95, 9.17, 10.67], "O72": [3.68, 9.83, 2.31], "Ti73": [6.67, 10.25, 0.93], "Ti74": [4.72, 7.19, 5.14], "Ti75": [4.5, 4.93, 2.55], "Ti76": [3.33, 4.97, 10.17], "Ti77": [9.33, 1.34, 7.91], "Ti78": [10.54, 7.0, 5.12], "Ti79": [0.19, 1.1, 2.45], "Ti80": [3.29, 0.39, 0.86], "Ti81": [7.06, 7.41, 10.6], "Ti82": [7.59, 5.26, 5.56], "Ti83": [10.26, 8.7, 2.05], "Ti84": [9.67, 3.01, 10.75], "Ti85": [5.87, 6.61, 8.03], "Ti86": [2.47, 3.14, 3.86], "Ti87": [4.48, 9.92, 6.96], "Ti88": [1.69, 1.22, 5.97], "Ti89": [2.62, 5.83, 7.33], "Ti90": [1.63, 6.22, 1.99], "Ti91": [8.24, 2.57, 4.84], "Ti92": [4.11, 8.37, 0.59], "Ti93": [1.15, 9.03, 7.07], "Ti94": [7.24, 4.03, 9.18], "Ti95": [2.43, 9.41, 3.56], "Ti96": [5.74, 2.72, 0.76], "Ti97": [1.48, 10.5, 10.35], "Ti98": [6.82, 10.24, 4.49], "Ti99": [10.8, 4.31, 6.84], "Ti100": [9.6, 9.2, 9.55], "Ti101": [10.9, 5.87, 10.48], "Ti102": [1.59, 2.42, 8.87], "Ti103": [5.2, 2.29, 5.07], "Ti104": [4.44, 1.93, 8.4], "Ti105": [7.01, 7.44, 2.92], "Ti106": [10.11, 10.49, 5.02], "Ti107": [7.96, 4.62, 2.05], "Si108": [8.95, 6.79, 8.0]}}, "gap_in_hse06_ev": 4.23, "gap_in_r2scan_ev": 2.96, "levels": [{"charges": "+1/0", "above_valence_edge_in_hse06_ev": 0.93, "below_conduction_edge_in_hse06_ev": 3.3, "above_valence_edge_in_r2scan_ev": 0.25, "notes_on_hse06": ["Here the spin changes on the atoms beside the Si, and hardly on the Si itself."]}, {"charges": "0/−1", "above_valence_edge_in_hse06_ev": 3.46, "below_conduction_edge_in_hse06_ev": 0.77, "above_valence_edge_in_r2scan_ev": 2.89, "notes_on_hse06": ["Here a carrier lies mainly on the film's atoms beyond the defect's first neighbours at charge −1, in a trap that the film has anyway or that the defect made."]}, {"charges": "−1/−2", "above_valence_edge_in_hse06_ev": 3.83, "below_conduction_edge_in_hse06_ev": 0.4, "above_valence_edge_in_r2scan_ev": 3.1, "notes_on_hse06": ["Here a carrier lies mainly on the film's atoms beyond the defect's first neighbours at charge −1 and −2, in a trap that the film has anyway or that the defect made."]}], "vertical_levels": [{"from_charge": "+1", "to_charge": "0", "above_valence_edge_in_hse06_ev": 2.23, "below_conduction_edge_in_hse06_ev": 2.01}], "states_in_hse06": [{"charge": "+1", "unpaired_electrons": 1, "carriers": "on or beside the defect", "lowest_of_the_charges_tried_at_fermi_levels": "below 0.93 eV", "formation_energy_in_r2scan_ev": 0.91, "correction_included_in_hse06_ev": -0.04, "bonds_of_the_added_Si": "O at 1.63, O at 1.63, O at 1.64, O at 1.65 Å", "atoms_with_most_spin": [{"atom": "O38", "spin": 0.85, "from_the_added_atom_angstrom": 2.6, "bonds": "Ti at 2.10, Ti at 2.27, Ti at 2.28 Å"}], "other_minima": [{"uncorrected_energy_over_this_in_hse06_ev": -0.21, "unpaired_electrons": 1, "carriers": "some trapped elsewhere in the film"}, {"uncorrected_energy_over_this_in_hse06_ev": -0.11, "unpaired_electrons": 1, "carriers": "some trapped elsewhere in the film"}, {"uncorrected_energy_over_this_in_hse06_ev": 0.17, "unpaired_electrons": 1}], "unpaired_electrons_tried_in_either_method": [1], "starts": {"HSE06": 5, "r²SCAN": 10}, "largest_force_ev_per_angstrom": 0.04, "relaxed_positions_of_atoms_that_moved_over_0.15_angstrom": {"O7": [5.46, 7.77, 9.74], "O16": [5.92, 8.16, 1.32], "O38": [9.41, 7.09, 10.21], "O46": [7.02, 4.81, 7.55], "O54": [0.46, 3.74, 9.7], "O55": [9.74, 5.58, 8.16], "O68": [3.31, 6.88, 1.03], "O69": [7.64, 7.41, 8.37], "O72": [3.68, 10.11, 2.49], "Ti81": [7.18, 7.3, 10.58], "Ti92": [4.22, 8.32, 0.33], "Ti101": [11.02, 5.8, 10.61], "Si108": [9.05, 6.97, 7.66]}}, {"charge": "0", "unpaired_electrons": 0, "lowest_of_the_charges_tried_at_fermi_levels": "above 0.93 eV and below 3.46 eV", "formation_energy_in_r2scan_ev": 1.16, "bonds_of_the_added_Si": "O at 1.66, O at 1.66, O at 1.67, O at 1.78, O at 1.91 Å", "unpaired_electrons_tried_in_either_method": [0], "starts": {"HSE06": 4, "r²SCAN": 8}, "largest_force_ev_per_angstrom": 0.017, "relaxed_positions_of_atoms_that_moved_over_0.15_angstrom": {"O7": [5.47, 7.77, 9.74], "O46": [7.03, 4.8, 7.55], "O55": [9.82, 5.45, 8.19], "O58": [10.82, 6.51, 3.58], "O62": [1.58, 8.24, 2.49], "O66": [8.92, 6.73, 6.23], "O68": [3.3, 6.84, 0.99], "O69": [7.55, 7.43, 8.31], "O72": [3.69, 10.13, 2.51], "Ti81": [7.25, 7.32, 10.53], "Ti92": [4.25, 8.3, 0.33], "Si108": [9.11, 6.94, 7.99]}}, {"charge": "−1", "unpaired_electrons": 1, "carriers": "some trapped elsewhere in the film", "lowest_of_the_charges_tried_at_fermi_levels": "above 3.46 eV and below 3.83 eV", "formation_energy_in_r2scan_ev": 4.04, "correction_included_in_hse06_ev": 0.13, "bonds_of_the_added_Si": "O at 1.66, O at 1.66, O at 1.68, O at 1.79, O at 1.88 Å", "atoms_with_most_spin": [{"atom": "Ti88", "spin": 0.86, "from_the_added_atom_angstrom": 6.6, "bonds": "O at 2.01, O at 2.07, O at 2.10, O at 2.12, O at 2.15, O at 2.18, O at 2.27 Å"}], "other_minima": [{"uncorrected_energy_over_this_in_hse06_ev": 0.35, "unpaired_electrons": 1}], "unpaired_electrons_tried_in_either_method": [1], "starts": {"HSE06": 3, "r²SCAN": 11}, "largest_force_ev_per_angstrom": 0.031, "relaxed_positions_of_atoms_that_moved_over_0.15_angstrom": {"O7": [5.44, 7.74, 9.85], "O18": [1.23, 3.16, 5.19], "O46": [7.04, 4.8, 7.57], "O55": [9.83, 5.44, 8.22], "O58": [10.81, 6.41, 3.61], "O66": [8.91, 6.72, 6.26], "O68": [3.3, 6.88, 1.15], "O69": [7.54, 7.44, 8.33], "Ti81": [7.2, 7.34, 10.57], "Ti92": [4.2, 8.33, 0.45], "Si108": [9.11, 6.93, 8.03]}}, {"charge": "−2", "unpaired_electrons": 2, "carriers": "some trapped elsewhere in the film", "lowest_of_the_charges_tried_at_fermi_levels": "above 3.83 eV", "formation_energy_in_r2scan_ev": 7.14, "correction_included_in_hse06_ev": 0.33, "bonds_of_the_added_Si": "O at 1.66, O at 1.66, O at 1.68, O at 1.79, O at 1.86 Å", "atoms_with_most_spin": [{"atom": "Ti88", "spin": 0.86, "from_the_added_atom_angstrom": 6.6, "bonds": "O at 2.00, O at 2.06, O at 2.10, O at 2.12, O at 2.15, O at 2.18, O at 2.27 Å"}, {"atom": "Ti96", "spin": 0.76, "from_the_added_atom_angstrom": 6.2, "bonds": "O at 1.92, O at 1.98, O at 1.99, O at 2.04, O at 2.07, O at 2.28 Å"}], "other_minima": [{"uncorrected_energy_over_this_in_hse06_ev": 0.69, "unpaired_electrons": 0}], "unpaired_electrons_tried_in_either_method": [0, 2], "starts": {"HSE06": 3, "r²SCAN": 20}, "largest_force_ev_per_angstrom": 0.023, "relaxed_positions_of_atoms_that_moved_over_0.15_angstrom": {"O7": [5.42, 7.74, 9.85], "O18": [1.23, 3.17, 5.18], "O41": [6.77, 1.1, 0.51], "O46": [7.04, 4.81, 7.6], "O55": [9.84, 5.44, 8.21], "O58": [10.79, 6.4, 3.61], "O66": [8.9, 6.72, 6.27], "O69": [7.54, 7.43, 8.35], "Ti92": [4.19, 8.33, 0.47], "Si108": [9.11, 6.92, 8.04]}}]}